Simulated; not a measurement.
{"formula": "Zn2GaO2N", "space_group": "Cmc2_1", "property": "point defect", "of": {"defect": "Ni on Zn's site"}, "method": {"name": "r²SCAN supercell at one k-point, searched from several starting structures in PBEsol, relaxed in VASP, given its energies by single points in our DFT code, corrected for its size, and set against HSE06's band edges", "program": "VASP 6.6.1 for the supercells' structures, with our DFT code for their energies, our DFT code for the band edges and the permittivity, and pydefect 0.10.1 for the correction", "known_error": "Twenty-nine levels of Ti to Cu, nearly all in tetrahedral semiconductors, were 0.2 eV from measured ones on average, but both in gaps of over 3.5 eV were 0.8 too high; formation energies were 0.5 eV off for Schottky and Frenkel pairs, nearly all in halides, and a like calculation of neutral oxygen vacancies was 0.8 eV off. All those tests but the oxygen vacancies' had VASP's energies for the supercells, and not our DFT code's. The cells weren't relaxed again in our DFT code, which would usually change the energies only slightly. A capture's relaxation and emission peak are more sensitive to that."}, "notes": ["Charges from +4 to −2 were calculated, in a supercell of 72 atoms whose images lie 9.6 Å apart. There, at one mean-value k-point, away from Γ, VASP relaxed 35 defect structures with PBEsol, and then, with r²SCAN, the best at each charge that the defect held. A relaxation stops, often at its first step in the second functional, once it is predicted to gain under 4 meV more in the first or 8 meV in the second, and that gain is counted. One that runs out of steps may have up to 50 meV left. The size correction (after Kumagai and Oba) uses a static permittivity of 9.2 to 10.6 by axis.", "An electron that might trap itself beside it wasn't sought. Only the nearest neighbours are listed, so longer bonds may be left out. HSE06 often makes so wide a gap too narrow, by a few tenths of an eV or, in the widest, by over 2 eV, so levels may lie further from one edge or both than is given, and one just inside the true gap may be missed. The edges' error also passes into the formation energies of charged states, and of those with a shallow or localised carrier.", "The remaining notes are on the crystal's structure and ground state.", "The gap of an oxide of Zn, Cd, In or tetravalent Sn in r²SCAN is often half the real one."], "caution": "Some of these results are doubtful; see the notes after them.", "structure": {"cell": {"a": 9.607, "b": 5.59, "c": 5.229}, "sites": [["Zn", "8b", 0.1613, 0.1707, 0], ["Ga", "4a", 0, 0.3443, 0.4941], ["O", "8b", 0.1602, 0.1729, 0.6118], ["N", "4a", 0, 0.3433, 0.1331]], "relaxed_in": "r²SCAN", "starting_structure": "a calculated one from the Alexandria database"}, "values": {"host_band_gap_eV": 2.64, "stable_charges": [1, 0], "further_charges_may_be_stable": true, "transition_levels": [{"charges": "+1/0", "above_valence_band_eV": 1.23, "below_conduction_band_eV": 1.4}], "formation_energy_with_fermi_level_at_valence_band_top_eV": {"+1": 1.54, "0": 2.77}, "formation_energy_with_fermi_level_in_mid_gap_eV": 2.77, "growth_for_these_energies": {"chemical_potentials_from_elements_at_0_K_eV": {"Ni": -1.1, "Zn": 0.0}, "in_equilibrium_with": ["the phases into which the crystal would decompose, in its place", "elemental Zn", "solid ZnO from the Materials Project", "solid ZnGaON from our own calculations", "solid Ni₃Zn₂₂ from the Materials Project", "solid ZnGa₂O₄ from the Materials Project"]}, "unpaired_electrons": {"+1": 3, "0": 2}, "capture_of_a_carrier": {"charge_before": 1, "captures": "electron", "zero_phonon_line_eV": 1.4, "relaxation_energy_eV": null, "mean_phonon_energy_meV": null, "huang_rhys_factor": null, "classical_barrier_to_nonradiative_capture_eV": null, "emission_peak_if_radiative_eV": null, "emission_width_at_300_K_eV": null}}, "ground_state": {"method": "r²SCAN", "program": "our DFT code", "energy_above_hull_meV_per_atom": 18, "magnetic_order": "none"}, "notes_on_the_results": {"notes": ["Aligned by the mean electrostatic potential, HSE06's valence-band top lies 0.74 eV below r²SCAN's, and its conduction-band bottom 0.33 eV above r²SCAN's, whose gap is 1.57 eV with the supercell's settings. Unless it is said below, a deep level stays put while those edges move, so its depth changes by that edge's shift.", "The formation energies and levels are from single points in our DFT code with r²SCAN, at the same k-point, on the structures that VASP relaxed: the perfect cell's and the defect's at charges of +4, +2, +1, 0, −1 and −2. The elements' energies are our DFT code's too, as the chemical potentials are. The structures, the spins, the orbitals that decide which states count and the relaxation that follows a capture are VASP's. So are r²SCAN's own gap and band edges above.", "At a charge of 0, with two unpaired electrons and 86% of the atoms' spin on one Ni, it has 1 N at 1.96 Å and 3 O at 1.99 to 2.03 Å, where Zn had 1 N at 1.95 Å and 3 O at 2.02 Å. At a charge of +1, with three unpaired electrons and 67% of the atoms' spin on one Ni, it has 1 N at 1.87 Å and 3 O at 1.94 Å, where Zn had 1 N at 1.95 Å and 3 O at 2.02 Å.", "By these energies the crystal can't form from N₂ and O₂ at 1000 K and 1 bar (−1.03 eV for N and −1.10 eV for O), so, of the growths that its competing phases allow, the one that needs the least of those gases is taken, whether or not it is the best. These energies put the crystal 18 meV per atom above its competing phases of other formulas, which is within the functional's error, so it is taken as level with them, which narrows the chemical potentials' range or fixes them.", "At a charge of +1 the defect can capture an electron from the conduction-band bottom, which frees 1.40 eV. The energy that the atoms then give to phonons is too sensitive to the small forces that were left on the initial structure, so it isn't given, and nor is what follows from it. Any error in HSE06's gap passes into these energies. Transitions within Ni's own d or f shells weren't calculated.", "Where Ni has a partly filled d or f shell, its levels are less sure, since r²SCAN misplaces such a shell. At a charge of +2 a state with four unpaired electrons lay lowest in PBEsol, but had some of its charge in a band. So the one that was kept, with no unpaired electrons, may be an excited state, and that charge more stable than it seems.", "These numbers aren't settled, and are only for information. With the Fermi level at the valence-band top, the formation energy came out at 5.75 eV at a charge of +4.", "With the Fermi level at the valence-band top, the formation energy is 2.56 eV at a charge of +2, 6.46 eV at −1 and 10.40 eV at −2. By these runs those charges are never stable, and in a larger cell the defect may not keep them."]}, "run_times": {"this_property": ["Our DFT code, r²SCAN single point, 8 runs: from 18 s (12 atoms, 72 k-points) to 60 s (72 atoms, 1 k-point, spin-polarised, charged cell) on 4 vCPUs, summing to 4.3 min.", "Our DFT code, HSE06 single point (12 atoms, 64 k-points): 21 s on 16 vCPUs (AMD EPYC).", "Our DFT code, r²SCAN single point with band energies (12 atoms, 126 k-points, bands at 4 k-points): 10 s on 4 vCPUs (Intel Xeon Platinum 8375C).", "Our DFT code, r²SCAN DFPT Γ-point phonons, permittivity and Born charges with their ground state (12 atoms, 5×5×5 k-mesh, further k-points of its own for the field's response): 4.1 min on 4 vCPUs (Intel Xeon Platinum 8488C).", "pydefect, finite-size charge corrections, 39 runs: 2 to 4 s each on 4 vCPUs, summing to 94 s.", "Its runs, timed or not, include those on the perfect crystal, and any on an element, but not those behind its hull of competing phases."]}}